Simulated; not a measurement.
{"formula": "C20H28N2O4", "space_group": "P-1", "property": "electric field gradients and quadrupole couplings", "method": {"name": "r²SCAN+rVV10", "program": "dft", "known_error": "In our tests on 74 crystals, 83 quadrupole couplings of various elements lay typically 10% from the measured ones, and within 25% four times in five, though small ones can be far off."}, "notes": ["The gradients are for atoms at rest. Vzz is the tensor's principal value of largest size. A coupling is the size of eQVzz/h, for the isotope's tabulated quadrupole moment Q (Stone, IAEA, INDC(NDS)-0833, 2021). A site's number counts its element's sites in the structure's order.", "Our tests had no ²H, and no ¹⁴N in a molecule. Where water or a CH₃, NH₃ or NH₄ group turns, a measured coupling is an average, and can be far smaller.", "The remaining notes are on the crystal's structure and ground state.", "In a crystal of molecules, the gap in r²SCAN+rVV10 was typically 35 to 45% narrower than by G₀W₀ in our tests."], "structure": {"cell": {"a": 4.871, "b": 5.645, "c": 16.38, "alpha": 94.31, "beta": 88.6, "gamma": 96.63}, "sites": [["C", "2i", 0.0105, 0.2015, 0.2121], ["C", "2i", 0.0582, 0.409, 0.1761], ["C", "2i", 0.0854, 0.5864, 0.578], ["C", "2i", 0.0935, 0.2936, 0.4644], ["C", "2i", 0.0904, 0.2974, 0.9112], ["C", "2i", 0.1403, 0.5021, 0.8739], ["C", "2i", 0.1813, 0.378, 0.5428], ["C", "2i", 0.2093, 0.1085, 0.2648], ["C", "2i", 0.2884, 0.1991, 0.9633], ["C", "2i", 0.3845, 0.2466, 0.5838], ["H", "2i", 0.1102, 0.8072, 0.0974], ["H", "2i", 0.1518, 0.6591, 0.6383], ["H", "2i", 0.1876, 0.9059, 0.7955], ["H", "2i", 0.1667, 0.1328, 0.4352], ["H", "2i", 0.318, 0.0154, 0.9416], ["H", "2i", 0.2557, 0.5181, 0.185], ["H", "2i", 0.2096, 0.234, 0.7002], ["H", "2i", 0.3407, 0.6088, 0.8805], ["H", "2i", 0.2093, 0.191, 0.0264], ["H", "2i", 0.4537, 0.4772, 0.691], ["H", "2i", 0.3325, 0.0538, 0.5721], ["H", "2i", 0.4073, 0.7078, 0.441], ["H", "2i", 0.4404, 0.7942, 0.3069], ["H", "2i", 0.4893, 0.3071, 0.9646], ["O", "2i", 0.1371, 0.9011, 0.29], ["O", "2i", 0.4361, 0.2283, 0.2828], ["N", "2i", 0.3984, 0.2964, 0.6737]], "relaxed_in": "r²SCAN+rVV10", "starting_structure": "a measured one from the Crystallography Open Database"}, "values": {"sites": {"C1": {"Vzz_1e21_V_per_m2": 2.5, "asymmetry": 0.48}, "C2": {"Vzz_1e21_V_per_m2": 3.62, "asymmetry": 0.38}, "C3": {"Vzz_1e21_V_per_m2": 2.95, "asymmetry": 0.08}, "C4": {"Vzz_1e21_V_per_m2": 2.83, "asymmetry": 0.07}, "C5": {"Vzz_1e21_V_per_m2": 3.29, "asymmetry": 0.4}, "C6": {"Vzz_1e21_V_per_m2": 2.43, "asymmetry": 0.53}, "C7": {"Vzz_1e21_V_per_m2": 2.59, "asymmetry": 0.51}, "C8": {"Vzz_1e21_V_per_m2": 3.65, "asymmetry": 0.34}, "C9": {"Vzz_1e21_V_per_m2": 0.45, "asymmetry": 0.73}, "C10": {"Vzz_1e21_V_per_m2": 3.23, "asymmetry": 0.32}, "H1": {"Vzz_1e21_V_per_m2": 2.83, "asymmetry": 0.06, "isotope": "2H", "quadrupole_coupling_size_MHz": 0.195, "highest_NQR_line_MHz": 0.149}, "H2": {"Vzz_1e21_V_per_m2": 2.78, "asymmetry": 0.1, "isotope": "2H", "quadrupole_coupling_size_MHz": 0.192, "highest_NQR_line_MHz": 0.149}, "H3": {"Vzz_1e21_V_per_m2": 2.88, "asymmetry": 0.09, "isotope": "2H", "quadrupole_coupling_size_MHz": 0.199, "highest_NQR_line_MHz": 0.154}, "H4": {"Vzz_1e21_V_per_m2": 2.79, "asymmetry": 0.07, "isotope": "2H", "quadrupole_coupling_size_MHz": 0.193, "highest_NQR_line_MHz": 0.148}, "H5": {"Vzz_1e21_V_per_m2": 2.77, "asymmetry": 0.03, "isotope": "2H", "quadrupole_coupling_size_MHz": 0.192, "highest_NQR_line_MHz": 0.145}, "H6": {"Vzz_1e21_V_per_m2": 2.84, "asymmetry": 0.04, "isotope": "2H", "quadrupole_coupling_size_MHz": 0.196, "highest_NQR_line_MHz": 0.149}, "H7": {"Vzz_1e21_V_per_m2": 2.38, "asymmetry": 0.03, "isotope": "2H", "quadrupole_coupling_size_MHz": 0.165, "highest_NQR_line_MHz": 0.125}, "H8": {"Vzz_1e21_V_per_m2": 2.81, "asymmetry": 0.07, "isotope": "2H", "quadrupole_coupling_size_MHz": 0.194, "highest_NQR_line_MHz": 0.149}, "H9": {"Vzz_1e21_V_per_m2": 2.72, "asymmetry": 0.02, "isotope": "2H", "quadrupole_coupling_size_MHz": 0.188, "highest_NQR_line_MHz": 0.142}, "H10": {"Vzz_1e21_V_per_m2": 2.3, "asymmetry": 0.04, "isotope": "2H", "quadrupole_coupling_size_MHz": 0.159, "highest_NQR_line_MHz": 0.121}, "H11": {"Vzz_1e21_V_per_m2": 2.67, "asymmetry": 0.07, "isotope": "2H", "quadrupole_coupling_size_MHz": 0.185, "highest_NQR_line_MHz": 0.142}, "H12": {"Vzz_1e21_V_per_m2": 2.66, "asymmetry": 0.07, "isotope": "2H", "quadrupole_coupling_size_MHz": 0.184, "highest_NQR_line_MHz": 0.141}, "H13": {"Vzz_1e21_V_per_m2": 2.12, "asymmetry": 0.06, "isotope": "2H", "quadrupole_coupling_size_MHz": 0.147, "highest_NQR_line_MHz": 0.112}, "H14": {"Vzz_1e21_V_per_m2": 2.79, "asymmetry": 0.03, "isotope": "2H", "quadrupole_coupling_size_MHz": 0.193, "highest_NQR_line_MHz": 0.146}, "O1": {"Vzz_1e21_V_per_m2": -12.0, "asymmetry": 0.65, "isotope": "17O", "quadrupole_coupling_size_MHz": 7.43, "highest_NQR_line_MHz": 2.08}, "O2": {"Vzz_1e21_V_per_m2": -12.9, "asymmetry": 0.54, "isotope": "17O", "quadrupole_coupling_size_MHz": 8.0, "highest_NQR_line_MHz": 2.28}, "N": {"Vzz_1e21_V_per_m2": 3.17, "asymmetry": 0.25, "Vzz_axis": "towards a neighbouring C", "isotope": "14N", "quadrupole_coupling_size_MHz": 1.57, "highest_NQR_line_MHz": 1.27}}}, "ground_state": {"method": "r²SCAN+rVV10", "program": "dft", "energy_above_hull_meV_per_atom": 140, "magnetic_order": "none"}, "notes_on_the_results": {"notes": ["By Löwdin's projections, N's p orbital along the axis of Vzz holds 1.26 electrons, and the two across it 1.43 each on average. These counts move charge from anions to cations, so they compare only between sites with like neighbours, and to about 0.03 electron. In our tests an imbalance of under 0.2 electron followed the gradient poorly.", "The remaining notes are on the crystal's structure and ground state.", "Its volume ends 7% smaller than in the measured structure from which it began. The calculation leaves out thermal and zero-point expansion."]}, "run_times": {"this_property": ["r²SCAN+rVV10 single point with electric field gradients (54 atoms, 96 k-points): 20 s on 16 vCPUs (AMD EPYC).", "r²SCAN+rVV10 single point (54 atoms, 96 k-points): 28 s on 16 vCPUs (AMD EPYC).", "Together these used 13 vCPU-minutes."]}}